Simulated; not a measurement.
{"title": "HF breaking the last Si–Si back bond of (*Si)SiF₃, with NH₃ as the proton's relay, on Si(100)-(2×1), with one H on each dimer atom (after 2 HF)", "sort": "cleavage of the last back bond", "process": "chemical etching, by neutral molecules or atoms in a vacuum, with no ions, light or solvent", "equation": "(*Si)SiF₃ + HF(g) + NH₃(g) → *SiH + NH₃(g) + SiF₄(g)", "notation": "A star marks an atom that is bound to the rest of the solid, a dot a dangling bond, and (g) one molecule or atom in the gas.", "surface": "Si(100)-(2×1), with one H on each dimer atom. On the reacting Si atom, F took the place of H. The surface had already been through (*Si)₂(*SiH)SiF + HF(g) → (*Si)₂SiF₂ + *SiH₂. Then came (*Si)₂SiF₂ + HF(g) → (*Si)SiF₃ + *SiH. Each earlier step gave the lowest such product that a search found, whatever its barrier.", "molecules": ["HF, hydrogen fluoride", "NH₃, ammonia"], "series": [{"series": "A molecule breaks one of a surface atom's bonds (the etchant: HF; the surface: Si(100)-(2×1), with one H on each dimer atom; the site: 1; the bond: to *Si (a back bond); the atom's end groups: F₃; the atom's bonds to the solid: 1; the earlier steps: 2 × HF)", "what_changes": "the proton's relay", "here": "NH₃"}, {"series": "A molecule breaks one of a surface atom's bonds (the etchant: HF; the proton's relay: NH₃; the atom's end groups: F₃; the atom's bonds to the solid: 1; the earlier steps: 2 × HF; the kind of bond: one to the solid)", "what_changes": "the surface and its site", "here": "Si(100)-(2×1), with one H on each dimer atom; site 1; (*Si)SiF₃; bond to *Si (a back bond)"}, {"series": "A molecule breaks one of a surface atom's bonds (the etchant: HF; the proton's relay: NH₃; the surface: Si(100)-(2×1), with one H on each dimer atom; the site: 1; the atom's end groups at first: F; the kind of bond: one to the solid; the earlier steps' gas: HF)", "what_changes": "the number of earlier steps on that atom, and where an atom has unlike bonds the one that breaks", "here": "2, (*Si)SiF₃, bond to *Si (a back bond)"}], "method": {"slab": "The slab was cut from the bulk crystal, with 7 atomic layers and an H-capped back. The lowest 2 layers and their H are held. For this record DFT relaxed all but the 32 held atoms of the slab's 84 (Si₅₆H₂₅F₃), in a periodic cell of 10.87 by 10.87 Å at 90° (1.18 nm²) that is 27.5 Å high.", "dft": "Plane-wave PAW DFT, with a cutoff of 570 eV (around which the plane waves fade out), a 2×2 mesh of k-points shifted from Γ by 0.5 and 0.5 of a step, Gaussian smearing of 0.01 eV and a dipole correction. Each gas is one molecule in a box, at the same cutoff. Structures were converged on r²SCAN+rVV10's own forces, to 0.03 eV/Å unless a doubt says otherwise, by our optimiser, in which a learned potential only chooses the next point. Each energy is then a single point with a search for lower electronic states, magnetic ones included. The values in HSE06-D3(BJ), rev-vdW-DF2, RPBE and ωB97M-V are such single points on r²SCAN+rVV10's structures, and not those methods' own minima or saddles. RPBE has no dispersion term, so can put a state that dispersion binds, as it does a large adsorbed molecule, far too high.", "search": "Paths were searched with the potential PET-MAD (PET-MAD-S 1.6, learned from r²SCAN without spin), with D3(BJ) added. From 1 choice of reacting atoms it relaxed 151 poses with the bonds half made, tried to climb from 2 of them to saddles, and drove the bonds from 16 other starts, and found 10 paths, repeats included. 4 of the lowest paths were then tried in DFT. The record gives one that runs downhill from the gas if there is one, and otherwise the lowest, preferring those without side reactions. Each saddle has a negative curvature in DFT, and was followed down on both sides. A lower path, or another reaction altogether, may exist. Any barrier between the gas and the path's start wasn't searched for in DFT. Beside those counts, a second search from 21 new starts, with another learned potential, offered DFT two further paths. The lowest product was also sought by a second search, from new starts.", "clusters": "A value “on a cluster” is the slab's in ωB97M-V, plus the named method's less ωB97M-V's on H13F4NSi5, which is cut from each structure around the reacting atoms, with H on its 8 cut bonds. A gas is its own cluster. Those runs are the DFT code's, all-electron and scalar-relativistic, with the functionals in x2c-TZVPPall with added diffuse functions, and with no counterpoise correction. CCSD(T) is on restricted Hartree–Fock orbitals, with a frozen core and frozen natural orbitals, in x2c-TZVPPall, and MP2 adds the step to x2c-QZVPPall with diffuse functions, without extrapolating. Whatever the cluster leaves out, such as most of a molecule's binding by dispersion, stays the hybrid's. As a test of the cut, the change from r²SCAN+rVV10 to ωB97M-V in the barrier differs by 0.06 eV between cluster and slab, or 11% of that value.", "zero_point_terms": "They are harmonic, from the vibrations of 15 atoms at and around the reacting bonds, with all the others held.", "warnings": "The optimiser's points go through the program's interface for dynamics, which can warn of a trajectory's energy whenever the search jumps to an unrelated structure. A real change of electronic state at a given structure shows against its single point, and is then listed as a doubt."}, "known_errors": ["Where 17 saddles from the same search were set against experiments, mostly for small molecules on silicon and metals, r²SCAN+rVV10's energy from the gas was off by 0.38 eV on average (70% of their mean size), and too low in 16. Against seven measured activation energies of eliminations from silanes, halodisilanes and germanes in the gas, r²SCAN+rVV10 with zero-point terms was off by 0.18 eV on average (8%), and missed our mark on the changes between like reactions (0.28 eV off, or about 100% of their mean size). On those molecules ωB97M-V (7%) and CCSD(T) (5%) met our marks. The highest step of one atom's removal didn't predict the measured activation energies of eight whole etches of Si and SiO₂, and missed our mark. Three of those, all by halogens or their atoms, had a stage for which no path to a stable product was found, and the other five were off by 0.8 eV on average (about 80%).", "In a random 44 steps with a whole barrier, a harder search from another seed moved that by a mean 0.04 eV (3%), and lowered no highest saddle by over 0.05 eV, but in two it found only a barrier 0.3 or 0.5 eV (5 or 48%) higher. Of eight with a partial or stray path, it lowered one by 1.05 eV (75% of those barriers' mean). Of 11 with no barrier, it gave a saddle in one. ", "Energies are electronic ones, extrapolated to no smearing, with no zero-point, thermal or entropy terms and no spin–orbit coupling. They hold for this slab and coverage, and the slab's size wasn't varied for this case.", "A surface that earlier steps prepared may not be in its lowest form. ", "The earlier steps leave the group in a pit, where its neighbours' new atoms can press on it, and its leaving relieves that strain. "], "doubts": ["This is the flat monohydride, whereas a wafer that was last cleaned in HF is rougher and richer in H.", "Some of these results are doubtful; see the notes after them."], "reacting_bonds": {"mechanism_searched": "The reacting Si atom gains F, and the Si atom from which it parts gains H. The proton goes by way of NH₃, which takes it and gives up one of its own.", "site_and_mechanism": "by a relay", "bonds_to_form": ["Si49–F85", "N87–H86", "Si48–H88"], "bonds_to_break": ["F85–H86", "N87–H88", "Si49–Si48"]}, "outcome": "Two saddles were found on the path.", "values": [{"quantity": "barrier", "definition": "The energy of saddle 2 less that of intermediate 1. It's the path's largest rise from a minimum to a later saddle. Each method takes its own largest such value, among the sound states that it calculated, so in CCSD(T) on a cluster, HSE06-D3(BJ), rev-vdW-DF2, RPBE and ωB97M-V it's from the adsorbed complex to saddle 2.", "eV": {"r²SCAN+rVV10": 0.58, "CCSD(T) on a cluster": 0.67, "HSE06-D3(BJ)": 0.57, "rev-vdW-DF2": 0.64, "RPBE": 0.9, "ωB97M-V": 0.64}, "agreement": "The slab's 4 methods with dispersion span 0.07 eV, or 12% of r²SCAN+rVV10's value.", "zero_point_term_to_add_eV": {"r²SCAN+rVV10": 0.0}}, {"quantity": "saddle's energy from the gas", "definition": "The energy of saddle 2 less that of the reactants apart. It's negative where the saddle lies below the gas's level.", "eV": {"r²SCAN+rVV10": -0.44, "CCSD(T) on a cluster": -0.18, "HSE06-D3(BJ)": -0.33, "rev-vdW-DF2": -0.27, "RPBE": 0.44, "ωB97M-V": -0.27}, "agreement": "The slab's 4 methods with dispersion agree on the sign, and span 0.17 eV, or 39% of r²SCAN+rVV10's value. RPBE, without dispersion, has the opposite sign to r²SCAN+rVV10.", "zero_point_term_to_add_eV": {"r²SCAN+rVV10": 0.24}}, {"quantity": "reverse barrier", "definition": "The energy of saddle 2 less that of the path's end. It's the largest such rise on the way back from the path's end.", "eV": {"r²SCAN+rVV10": 1.55, "CCSD(T) on a cluster": 1.87, "HSE06-D3(BJ)": 1.45, "rev-vdW-DF2": 1.5, "RPBE": 1.88, "ωB97M-V": 1.72}, "agreement": "The slab's 4 methods with dispersion span 0.27 eV, or 17% of r²SCAN+rVV10's value.", "zero_point_term_to_add_eV": {"r²SCAN+rVV10": 0.15}}, {"quantity": "largest rise", "definition": "Each method's own largest rise from one state to a later one, between the reactants and the products, among the states that it calculated. In r²SCAN+rVV10 it's from intermediate 1 to saddle 2.", "eV": {"r²SCAN+rVV10": 0.58, "CCSD(T) on a cluster": 0.67, "HSE06-D3(BJ)": 0.57, "rev-vdW-DF2": 0.64, "RPBE": 0.9, "ωB97M-V": 0.64}, "agreement": "The slab's 4 methods with dispersion span 0.07 eV, or 12% of r²SCAN+rVV10's value.", "zero_point_term_to_add_eV": {"r²SCAN+rVV10": 0.0}}, {"quantity": "adsorption energy", "definition": "The energy of the adsorbed complex less that of the reactants apart. It's negative where the gas binds, before it reacts. Only places near the reacting sites were searched.", "eV": {"r²SCAN+rVV10": -0.99, "CCSD(T) on a cluster": -0.85, "HSE06-D3(BJ)": -0.9, "rev-vdW-DF2": -0.92, "RPBE": -0.46, "ωB97M-V": -0.91}, "agreement": "The slab's 4 methods with dispersion agree on the sign, and span 0.09 eV, or 9% of r²SCAN+rVV10's value. RPBE, without dispersion, has the same sign as r²SCAN+rVV10.", "zero_point_term_to_add_eV": {"r²SCAN+rVV10": 0.16}}, {"quantity": "reaction energy", "definition": "The energy of the products apart less that of the reactants apart. It's negative where the step releases energy. The surface after was relaxed from this path's end, and may not be in its lowest form.", "eV": {"r²SCAN+rVV10": -1.5, "CCSD(T) on a cluster": -1.54, "HSE06-D3(BJ)": -1.29, "rev-vdW-DF2": -1.37, "RPBE": -1.81, "ωB97M-V": -1.46}, "agreement": "The slab's 4 methods with dispersion agree on the sign, and span 0.21 eV, or 14% of r²SCAN+rVV10's value. RPBE, without dispersion, has the same sign as r²SCAN+rVV10.", "zero_point_term_to_add_eV": {"r²SCAN+rVV10": 0.02}}, {"quantity": "reaction energy before anything leaves", "definition": "The energy of the path's end less that of the reactants apart.", "eV": {"r²SCAN+rVV10": -1.99, "CCSD(T) on a cluster": -2.05, "HSE06-D3(BJ)": -1.78, "rev-vdW-DF2": -1.78, "RPBE": -1.44, "ωB97M-V": -1.99}, "agreement": "The slab's 4 methods with dispersion agree on the sign, and span 0.21 eV, or 11% of r²SCAN+rVV10's value. RPBE, without dispersion, has the same sign as r²SCAN+rVV10.", "zero_point_term_to_add_eV": {"r²SCAN+rVV10": 0.09}}, {"quantity": "desorption energy of what leaves", "definition": "The energy of the products apart less that of the path's end. It includes the surface's relaxation afterwards, and no barrier to it was searched for.", "eV": {"r²SCAN+rVV10": 0.5, "CCSD(T) on a cluster": 0.51, "HSE06-D3(BJ)": 0.49, "rev-vdW-DF2": 0.4, "RPBE": -0.37, "ωB97M-V": 0.53}, "agreement": "The slab's 4 methods with dispersion agree on the sign, and span 0.13 eV, or 26% of r²SCAN+rVV10's value. RPBE, without dispersion, has the opposite sign to r²SCAN+rVV10.", "zero_point_term_to_add_eV": {"r²SCAN+rVV10": -0.07}}], "rate_constants": {"about": "log₁₀ of rates in s⁻¹ over one saddle at one site, by harmonic transition-state theory. Each takes its method's energies, and r²SCAN+rVV10's quantum vibrations of the atoms that the zero-point terms cover, with those under 50 cm⁻¹ raised to that. The spread is that of the methods with dispersion. It isn't the whole error, since tunnelling, other paths, anharmonic motion and the other atoms' entropy are left out. None is given where a barrier is too low for the theory, or from a molecule that the method binds by under 3kT. They haven't been checked against measurements, and aren't rates of growth or etching.", "tables": [{"of": "From intermediate 1 over saddle 2. In CCSD(T) on a cluster, HSE06-D3(BJ) and rev-vdW-DF2 another of the path's rises is larger, so there the step can be slower than this.", "rates": [{"celsius": 25, "log10_per_second": {"r²SCAN+rVV10": 3.3, "CCSD(T) on a cluster": 3.2, "HSE06-D3(BJ)": 4.8, "rev-vdW-DF2": 3.2, "RPBE": null, "ωB97M-V": 2.6}, "spread_in_decades": 2.2}, {"celsius": 250, "log10_per_second": {"r²SCAN+rVV10": 7.6, "CCSD(T) on a cluster": 7.6, "HSE06-D3(BJ)": 8.5, "rev-vdW-DF2": 7.6, "RPBE": null, "ωB97M-V": 7.2}, "spread_in_decades": 1.3}, {"celsius": 600, "log10_per_second": {"r²SCAN+rVV10": 9.9, "CCSD(T) on a cluster": 9.9, "HSE06-D3(BJ)": 10.5, "rev-vdW-DF2": 9.9, "RPBE": null, "ωB97M-V": 9.7}, "spread_in_decades": 0.8}]}, {"of": "Backwards from the path's end over saddle 2. The molecule can desorb instead, so this doesn't rank gases by how readily they react.", "rates": [{"celsius": 25, "log10_per_second": {"r²SCAN+rVV10": -17.7, "CCSD(T) on a cluster": -23.1, "HSE06-D3(BJ)": -16.0, "rev-vdW-DF2": -16.9, "RPBE": null, "ωB97M-V": -20.6}, "spread_in_decades": 7.1}, {"celsius": 250, "log10_per_second": {"r²SCAN+rVV10": -5.6, "CCSD(T) on a cluster": -8.7, "HSE06-D3(BJ)": -4.6, "rev-vdW-DF2": -5.1, "RPBE": null, "ωB97M-V": -7.3}, "spread_in_decades": 4.1}, {"celsius": 600, "log10_per_second": {"r²SCAN+rVV10": 0.7, "CCSD(T) on a cluster": -1.1, "HSE06-D3(BJ)": 1.3, "rev-vdW-DF2": 1.0, "RPBE": null, "ωB97M-V": -0.3}, "spread_in_decades": 2.4}]}]}, "notes": ["Where two minima follow each other on the path, the saddle between them wasn't located. They can differ in conformation or in bonding.", "N87–H88 parted between intermediate 3 and the path's end, along a rough scan that rose by 0.01 eV at most and stayed below the highest saddle.", "A separate search over sites and conformers found no product of this equation alone that lies more than 0.05 eV below this path's."], "states": {"about": "All of these are r²SCAN+rVV10's, unless a key names another method. An atom's number is its place in the cell, and a bonded neighbour is any atom within about 1.3 times the sum of the covalent radii, which at a saddle can be a mere contact. Energies count from the surface before the step, with any arriving gas far away. An imaginary wavenumber is from DFT's curvature along a direction that the optimiser's model gave, so its size is a lower limit. Stiff vibrations are the harmonic ones above 1300 cm⁻¹, of the atoms around the reacting bonds alone. Bader's charges are left out where their basins were doubtful, and on a slab with covalent bonds between like atoms, where their signs can mislead. Löwdin's are on another scale, and are too positive by the electrons that their orbitals miss, as their mean shows. A slab's gap and edges are those of the whole thin slab at its k-points, surface states and underside included, so they aren't the material's own. Those points omit Γ, so they can overstate even the slab's gap, and serve only to compare states. Where a molecule has no bound empty level, its LUMO is a state of its box. The dipole is the whole cell's, and is positive where its positive end is on top.", "in_order": [{"state": "the surface before the step", "is": "a minimum", "lengths_Å": {"Si49–Si48": 2.33}, "stiff_vibrations_per_cm": [2175], "bonded_neighbours_Å": {"Si48": "Si49 2.33, Si56 2.36, Si33 2.37, Si36 2.38", "Si49": "F81 1.58, F80 1.59, F83 1.59, Si48 2.33"}, "loewdin_charges_e": {"Si48": -0.08, "Si49": 1.66, "mean of all atoms": 0.04}, "gap_eV": {"r²SCAN+rVV10": 1.81, "HSE06-D3(BJ)": 2.25}, "band_edges_from_the_vacuum_eV": {"r²SCAN+rVV10": {"highest_filled": -5.55, "lowest_empty": -3.74}, "HSE06-D3(BJ)": {"highest_filled": -5.82, "lowest_empty": -3.57}}, "dipole_e_Å": -0.16}, {"state": "the first arriving gas", "is": "a molecule of HF", "lengths_Å": {"F85–H86": 0.92}, "stiff_vibrations_per_cm": [4095], "bonded_neighbours_Å": {"F85": "H86 0.92", "H86": "F85 0.92"}, "loewdin_charges_e": {"F85": -0.46, "H86": 0.53, "mean of all atoms": 0.04}, "homo_lumo_gap_eV": {"r²SCAN+rVV10": 9.73, "HSE06-D3(BJ)": 10.74}}, {"state": "the second arriving gas", "is": "a molecule of NH₃", "lengths_Å": {"N87–H88": 1.01}, "stiff_vibrations_per_cm": [1670, 1671, 3475, 3592, 3594], "bonded_neighbours_Å": {"N87": "H90 1.01, H88 1.01, H89 1.01", "H88": "N87 1.01"}, "loewdin_charges_e": {"N87": -0.82, "H88": 0.33, "mean of all atoms": 0.04}, "homo_lumo_gap_eV": {"r²SCAN+rVV10": 6.23, "HSE06-D3(BJ)": 6.76}}, {"state": "the adsorbed complex", "is": "a minimum off the path, the lowest that was found with the gas whole, which may lie at another site", "energy_eV": -0.99, "lengths_Å": {"N87–H86": 1.55, "F85–H86": 0.99, "N87–H88": 1.02, "F85–Si56": 3.16, "F85–Si51": 3.21}, "stiff_vibrations_per_cm": [1658, 1667, 2198, 2640, 3466, 3571, 3591], "bonded_neighbours_Å": {"Si51": "H74 1.49, Si46 2.35, Si43 2.36, Si56 2.41", "Si56": "H79 1.49, Si47 2.32, Si48 2.36, Si51 2.41", "F85": "H86 0.99", "H86": "F85 0.99", "N87": "H90 1.01, H89 1.01, H88 1.02", "H88": "N87 1.02"}, "loewdin_charges_e": {"Si51": 0.17, "Si56": 0.17, "F85": -0.52, "H86": 0.43, "N87": -0.71, "H88": 0.34, "mean of all atoms": 0.04}, "gap_eV": {"r²SCAN+rVV10": 1.81, "HSE06-D3(BJ)": 2.25}, "dipole_e_Å": 0.37}, {"state": "the path's start", "is": "a minimum", "energy_eV": -0.93, "lengths_Å": {"Si49–F85": 2.92, "N87–H86": 1.49, "Si48–H88": 5.43, "F85–H86": 1.01, "N87–H88": 1.01, "Si49–Si48": 2.36}}, {"state": "saddle 1", "is": "a saddle", "energy_eV": -0.9, "lengths_Å": {"Si49–F85": 2.27, "N87–H86": 1.31, "Si48–H88": 5.38, "F85–H86": 1.1, "N87–H88": 1.01, "Si49–Si48": 2.37}, "angles_deg": {"H86–F85–Si49": 109, "Si48–Si49–F85": 82, "F85–H86–N87": 176, "H88–N87–H86": 105, "N87–H88–Si48": 80, "Si49–Si48–H88": 36}, "imaginary_wavenumber_per_cm": 101, "bonded_neighbours_Å": {"Si48": "Si56 2.35, Si49 2.37, Si36 2.39, Si33 2.39", "Si49": "F80 1.60, F81 1.61, F83 1.62, F85 2.27, Si48 2.37", "F85": "H86 1.10, Si49 2.27", "H86": "F85 1.10, N87 1.31", "N87": "H90 1.01, H89 1.01, H88 1.01, H86 1.31", "H88": "N87 1.01"}, "loewdin_charges_e": {"Si48": -0.04, "Si49": 1.63, "F85": -0.5, "H86": 0.4, "N87": -0.65, "H88": 0.37, "mean of all atoms": 0.04}, "gap_eV": {"r²SCAN+rVV10": 1.8, "HSE06-D3(BJ)": 2.24}, "dipole_e_Å": 0.79}, {"state": "intermediate 1", "is": "a minimum", "energy_eV": -1.02, "lengths_Å": {"Si49–F85": 1.8, "N87–H86": 1.08, "Si48–H88": 5.17, "F85–H86": 1.45, "N87–H88": 1.02, "Si49–Si48": 2.4}, "bonded_neighbours_Å": {"Si48": "Si56 2.35, Si33 2.38, Si36 2.39, Si49 2.40", "Si49": "F80 1.61, F81 1.64, F83 1.66, F85 1.80, Si48 2.40", "F85": "Si49 1.80", "H86": "N87 1.08", "N87": "H89 1.01, H90 1.02, H88 1.02, H86 1.08", "H88": "N87 1.02"}, "loewdin_charges_e": {"Si48": -0.06, "Si49": 1.67, "F85": -0.51, "H86": 0.39, "N87": -0.55, "H88": 0.4, "mean of all atoms": 0.04}, "gap_eV": {"r²SCAN+rVV10": 1.77, "HSE06-D3(BJ)": 2.21}, "dipole_e_Å": 0.92}, {"state": "intermediate 2", "is": "a minimum", "energy_eV": -0.51, "lengths_Å": {"Si49–F85": 1.62, "N87–H86": 1.02, "Si48–H88": 3.76, "F85–H86": 5.26, "N87–H88": 1.03, "Si49–Si48": 2.57}}, {"state": "saddle 2", "is": "a saddle", "energy_eV": -0.44, "lengths_Å": {"Si49–F85": 1.58, "N87–H86": 1.02, "Si48–H88": 3.59, "F85–H86": 5.16, "N87–H88": 1.03, "Si49–Si48": 3.01}, "angles_deg": {"H86–F85–Si49": 72, "Si48–Si49–F85": 74, "F85–H86–N87": 30, "H88–N87–H86": 108, "N87–H88–Si48": 119, "Si49–Si48–H88": 62}, "imaginary_wavenumber_per_cm": 69, "bonded_neighbours_Å": {"Si48": "Si56 2.36, Si33 2.39, Si36 2.40", "Si49": "F83 1.57, F85 1.58, F80 1.60, F81 1.60", "F85": "Si49 1.58", "H86": "N87 1.02", "N87": "H89 1.02, H86 1.02, H88 1.03, H90 1.04", "H88": "N87 1.03"}, "loewdin_charges_e": {"Si48": -0.26, "Si49": 1.99, "F85": -0.46, "H86": 0.39, "N87": -0.5, "H88": 0.38, "mean of all atoms": 0.04}, "gap_eV": {"r²SCAN+rVV10": 1.38, "HSE06-D3(BJ)": 1.8}, "dipole_e_Å": 0.87}, {"state": "intermediate 3", "is": "a minimum", "energy_eV": -0.64, "lengths_Å": {"Si49–F85": 1.56, "N87–H86": 1.03, "Si48–H88": 3.17, "F85–H86": 4.63, "N87–H88": 1.03, "Si49–Si48": 4.22}}, {"state": "the path's end", "is": "a minimum", "energy_eV": -1.99, "lengths_Å": {"Si49–F85": 1.56, "N87–H86": 1.01, "Si48–H88": 1.48, "F85–H86": 3.88, "N87–H88": 3.36, "Si49–Si48": 4.89}, "stiff_vibrations_per_cm": [1655, 1660, 2158, 2217, 3465, 3588, 3590], "bonded_neighbours_Å": {"Si48": "H88 1.48, Si56 2.34, Si36 2.35, Si33 2.37", "Si49": "F83 1.56, F80 1.56, F81 1.56, F85 1.56", "F85": "Si49 1.56", "H86": "N87 1.01", "N87": "H89 1.01, H90 1.01, H86 1.01", "H88": "Si48 1.48"}, "loewdin_charges_e": {"Si48": 0.14, "Si49": 2.15, "F85": -0.46, "H86": 0.32, "N87": -0.79, "H88": -0.07, "mean of all atoms": 0.04}, "gap_eV": {"r²SCAN+rVV10": 1.83, "HSE06-D3(BJ)": 2.27}, "dipole_e_Å": 0.27}, {"state": "the surface after the step", "is": "a minimum", "lengths_Å": {"Si48–H88": 1.48}, "stiff_vibrations_per_cm": [2162, 2205], "bonded_neighbours_Å": {"Si48": "H88 1.48, Si56 2.34, Si36 2.35, Si33 2.36", "H88": "Si48 1.48"}, "loewdin_charges_e": {"Si48": 0.13, "H88": -0.06, "mean of all atoms": 0.04}, "gap_eV": {"r²SCAN+rVV10": 1.83, "HSE06-D3(BJ)": 2.27}, "band_edges_from_the_vacuum_eV": {"r²SCAN+rVV10": {"highest_filled": -5.27, "lowest_empty": -3.44}, "HSE06-D3(BJ)": {"highest_filled": -5.52, "lowest_empty": -3.25}}, "dipole_e_Å": 0.03}, {"state": "the first leaving gas", "is": "a molecule of NH₃", "lengths_Å": {"N87–H86": 1.01}, "stiff_vibrations_per_cm": [1669, 1669, 3474, 3591, 3592], "bonded_neighbours_Å": {"H86": "N87 1.01", "N87": "H86 1.01, H90 1.01, H89 1.01"}, "loewdin_charges_e": {"H86": 0.33, "N87": -0.82, "mean of all atoms": 0.04}, "homo_lumo_gap_eV": {"r²SCAN+rVV10": 6.23, "HSE06-D3(BJ)": 6.76}}, {"state": "the second leaving gas", "is": "a molecule of SiF₄", "lengths_Å": {"Si49–F85": 1.56}, "bonded_neighbours_Å": {"Si49": "F83 1.56, F85 1.56, F81 1.56, F80 1.56", "F85": "Si49 1.56"}, "loewdin_charges_e": {"Si49": 2.19, "F85": -0.47, "mean of all atoms": 0.06}, "homo_lumo_gap_eV": {"r²SCAN+rVV10": 10.51, "HSE06-D3(BJ)": 11.53}}]}, "structures": {"about": "Positions in Å of the reacting groups and the atoms that hold them, with the vacuum along +z. The minima and saddles are r²SCAN+rVV10's. The slab is periodic in its plane, so two bonded atoms may be printed a cell apart.", "the path's start": "Si33 -0.03 5.42 12.51; Si36 2.76 2.80 12.39; Si48 1.30 3.97 13.88; Si49 1.75 5.30 15.76; Si56 0.39 2.09 14.97; F80 0.53 5.07 16.75; F81 3.04 5.32 16.70; F83 1.61 6.85 15.39; F85 2.41 2.73 16.97; H86 3.15 2.96 17.62; N87 4.26 3.35 18.53; H88 4.50 4.29 18.25; H89 4.02 3.37 19.52; H90 5.08 2.77 18.42", "saddle 1": "Si33 -0.03 5.42 12.50; Si36 2.75 2.81 12.40; Si48 1.30 3.99 13.88; Si49 1.80 5.22 15.83; Si56 0.37 2.10 14.94; F80 0.63 5.04 16.90; F81 3.13 5.51 16.70; F83 1.52 6.75 15.37; F85 2.37 3.17 16.59; H86 3.01 3.28 17.49; N87 3.78 3.49 18.53; H88 4.48 4.16 18.21; H89 3.26 3.92 19.29; H90 4.24 2.66 18.88", "saddle 2": "Si33 0.01 5.37 12.53; Si36 2.70 2.86 12.40; Si48 1.46 4.15 14.00; Si49 1.34 5.77 16.53; Si56 0.50 2.18 14.86; F80 1.12 6.54 17.91; F81 2.46 4.76 17.05; F83 1.84 6.97 15.64; F85 -0.11 5.19 16.33; H86 3.02 1.27 17.51; N87 2.82 2.27 17.50; H88 1.87 2.40 17.11; H89 2.88 2.70 18.41; H90 3.48 2.75 16.85", "the path's end": "Si33 -0.02 5.43 12.46; Si36 2.74 2.74 12.30; Si48 1.32 3.94 13.72; Si49 2.45 6.90 17.44; Si56 0.45 2.15 14.95; F80 2.01 7.46 18.83; F81 3.76 6.06 17.62; F83 2.72 8.10 16.48; F85 1.33 5.98 16.88; H86 2.05 2.39 18.16; N87 2.59 2.87 17.45; H88 2.14 4.72 14.68; H89 2.08 3.70 17.20; H90 3.46 3.17 17.88"}, "notes_on_the_results": {"doubts": ["Intermediate 2 lies 0.51 eV above intermediate 1. No path up to it was converged, so a higher saddle may lie there."]}, "run_times": ["r²SCAN+rVV10 relaxation, with the learned potential PET-MAD choosing the steps, 15 runs (80 to 90 atoms): 23 to 90 s each on 16 vCPUs (AMD EPYC, Intel Xeon).", "r²SCAN+rVV10 single point, with a search for lower electronic states, 22 runs (80 to 90 atoms): 44 to 207 s each on 16 vCPUs (AMD EPYC, Intel Xeon).", "search for the lowest product with the learned potential PET-MAD and D3(BJ), 4 runs (82 to 90 atoms): 117 to 248 s each on 16 vCPUs (AMD EPYC, Intel Xeon).", "r²SCAN+rVV10 relaxation of a molecule in the DFT code, with the learned potential PET-MAD choosing the steps, 6 runs (2 to 5 atoms): 11 to 27 s each on 8 vCPUs (AMD EPYC).", "r²SCAN+rVV10 single point of a molecule in the DFT code, with a search for lower electronic states, 6 runs (2 to 5 atoms): 17 to 21 s each on 8 vCPUs (AMD EPYC).", "relaxations with the learned potential PET-MAD and D3(BJ) (84 atoms): 257 s on 8 vCPUs (AMD EPYC).", "search for the step's paths with the learned potential PET-MAD and D3(BJ) (90 atoms): 1,845 s on 16 vCPUs (Intel Xeon).", "starts for a second search with the learned potential PET-MAD and D3(BJ) (90 atoms): 238 s on 8 vCPUs (Intel Xeon).", "searches for saddles and their ends with a learned potential, and not DFT (90 atoms): 216 s on one shared H100.", "single points on a second search's paths with the learned potential PET-MAD and D3(BJ) (90 atoms): 127 s on 4 vCPUs (AMD EPYC).", "r²SCAN+rVV10 search for saddles and their ends in the DFT code, with the learned potential PET-MAD choosing the steps (90 atoms): 986 s on 16 vCPUs (AMD EPYC).", "first guesses at the step's saddles with the learned potential PET-MAD and D3(BJ) (86 atoms): 306 s on 16 vCPUs (AMD EPYC).", "relaxations with a learned potential, and not DFT (81 atoms): 10 s on one shared H100.", "checks of the proposed structures with the learned potential PET-MAD and D3(BJ) (86 atoms): 27 s on 8 vCPUs (AMD EPYC).", "rev-vdW-DF2 single point of a molecule in the DFT code, with a search for lower electronic states, 4 runs (2 to 5 atoms): 9 to 17 s each on 8 vCPUs (AMD EPYC).", "RPBE single point of a molecule in the DFT code, with a search for lower electronic states, 4 runs (2 to 5 atoms): 6 to 10 s each on 8 vCPUs (AMD EPYC).", "HSE06-D3(BJ) single point of a molecule in the DFT code, with a search for lower electronic states, 4 runs (2 to 5 atoms): 10 to 16 s each on 8 vCPUs (AMD EPYC).", "ωB97M-V single point of a molecule in the DFT code, with a search for lower electronic states, 4 runs (2 to 5 atoms): 30 to 43 s each on 8 vCPUs (AMD EPYC).", "rev-vdW-DF2 single point, with a search for lower electronic states (84 atoms): 37 s on 16 vCPUs (AMD EPYC).", "RPBE single point, with a search for lower electronic states (84 atoms): 29 s on 16 vCPUs (AMD EPYC).", "HSE06-D3(BJ) single point, with a search for lower electronic states (84 atoms): 16 s on one H200.", "ωB97M-V single point, with a search for lower electronic states (84 atoms): 43 s on one H200.", "rev-vdW-DF2 single points on 6 structures in the DFT code, with a search for lower electronic states (90 atoms): 233 s on 16 vCPUs (AMD EPYC).", "RPBE single points on 6 structures in the DFT code, with a search for lower electronic states (90 atoms): 173 s on 16 vCPUs (AMD EPYC).", "HSE06-D3(BJ) single points on 6 structures in the DFT code, with a search for lower electronic states (90 atoms): 105 s on one H200.", "ωB97M-V single points on 6 structures in the DFT code, with a search for lower electronic states (90 atoms): 265 s on one H200.", "r²SCAN+rVV10 force constants by finite differences in the DFT code, 7 runs (81 to 90 atoms): 229 to 753 s each on 16 vCPUs (AMD EPYC).", "r²SCAN+rVV10 force constants by finite differences in the DFT code, 4 runs (2 to 5 atoms): 25 to 86 s each on 8 vCPUs (AMD EPYC).", "single points of a molecule or a capped cluster in HSE06-D3(BJ), ωB97M-V, r²SCAN+rVV10, in a triple-zeta basis, in the DFT code, 11 runs (2 to 23 atoms): 3 to 20 s each on 8 vCPUs (AMD EPYC).", "CCSD(T) of a molecule or a capped cluster in a triple-zeta basis, with MP2 in a quadruple-zeta one, in the DFT code (17 atoms): 48 s on 16 vCPUs (AMD EPYC).", "CCSD(T) of a molecule or a capped cluster in a triple-zeta basis, with MP2 in a quadruple-zeta one, in the DFT code, 5 runs (2 to 14 atoms): 4 to 37 s each on 8 vCPUs (AMD EPYC).", "CCSD(T) of a molecule or a capped cluster in a triple-zeta basis, with MP2 in a quadruple-zeta one, in the DFT code, 5 runs (23 atoms): 45 to 101 s each on 32 vCPUs (AMD EPYC, Intel Xeon)."]}